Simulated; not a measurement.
{"formula": "BiO2", "space_group": "R3m", "property": "plasma frequency and Fermi velocity", "method": {"name": "r²SCAN", "program": "The DFT code and BoltzTraP2 26.3.1", "known_error": "In our tests on 28 metals, its plasma frequencies missed the measured ones by 13% in the median and were mostly too high, most of all in the magnets Fe and FeSn, at 1.7 and 2.6 times the measured."}, "notes": ["BoltzTraP2 interpolated the bands from 144 irreducible k-points. The sums over the Fermi surface are at 300 K, without spin–orbit coupling. The plasma frequency is Drude's, unscreened. All electrons are taken to have one mean free path λ, which isn't calculated. Correlations that make electrons heavier are left out.", "These are the figures of the magnetic order that is given, and can change much with that order.", "The remaining notes are on the crystal's structure and ground state.", "Without a U, r²SCAN can turn an insulating oxide or halide with moments into a metal.", "r²SCAN can give a metal moments that are too large, or that the real one lacks, and can choose the wrong order."], "caution": "Some of these results are doubtful; see the notes after them.", "values": {"plasma_frequency_eV": 1.2, "rms_fermi_velocity_1e5_m_per_s": 2.37, "resistivity_times_mean_free_path_1e-16_ohm_m2": 83.4, "lowest_plasma_frequency_eV": 1.2, "highest_plasma_frequency_eV": 1.22, "resistivity_times_mean_free_path_along_best_axis_1e-16_ohm_m2": 81.5, "resistivity_times_mean_free_path_along_worst_axis_1e-16_ohm_m2": 84.4, "spin_polarisation_of_current_percent": -100}, "structure": {"cell": {"a": 7.782, "c": 9.617}, "sites": [["Bi", "3a", 0, 0, 0], ["Bi", "9b", 0.1664, 0.8336, 0.3374], ["O", "3a", 0, 0, 0.2968], ["O", "3a", 0, 0, 0.7879], ["O", "9b", 0.1415, 0.8585, 0.0762], ["O", "9b", 0.1435, 0.8565, 0.5741]], "relaxed_in": "r²SCAN", "starting_structure": "a calculated one from the Materials Project"}, "ground_state": {"method": "r²SCAN", "program": "dft", "energy_above_hull_meV_per_atom": 124, "magnetic_order": "ferromagnetic"}, "notes_on_the_results": {"notes": ["The plasma frequency is 1.20 eV in the ab plane and 1.22 along c, with a root mean square of 1.20.", "The resistivity times λ is 84.4 × 10⁻¹⁶ Ω m² in the ab plane and 81.5 along c, with a harmonic mean of 83.4.", "The mean plasma frequency is 0.03 eV for the majority spin and 1.20 eV for the minority spin, which add in squares. In these sums the two spins have 0.00 and 0.14 states per eV and atom. With one relaxation time, the current's spin polarisation is 100%, in favour of the minority spin.", "In this method it has few carriers, whose number rests on a slight overlap of the bands, so these figures are only rough.", "The remaining notes are on the crystal's structure and ground state.", "The crystal lies 124 meV per atom above another structure of this formula, a measured one (COD 9009765) in space group C2/c."]}, "run_times": {"this_property": ["r²SCAN single point with band energies, 3 runs (12 atoms, 640 k-points, spin-polarised): from 17 s (bands at 144 k-points) to 34 s (bands at 320 k-points) on 16 vCPUs (AMD EPYC), summing to 69 s.", "BoltzTraP2, band interpolation and Boltzmann transport, 2 runs (12 atoms, 6 bands): 5 s (58 irreducible k-points) and 5 s (144 irreducible k-points) on 4 vCPUs (AMD EPYC).", "Together these used 19 vCPU-minutes."]}}